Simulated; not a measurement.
{"material": "amorphous Ga₀.₆Pr₀.₄O₀.₉₁N₀.₃₉ on GaN", "family": "amorphous insulators on GaN and silicon carbide", "design": {"channel": "GaN", "host": "Ga", "guest": "Pr", "share": 0.4, "nitrogen": 0.3}, "what": "one periodic stack of amorphous Ga₀.₆Pr₀.₄O₀.₉₁N₀.₃₉ and GaN(0001), with two interfaces", "formula": "Ga150Pr20H18N142O51", "method": "Quenched from the melt with the learned potential PET-MAD, and partly relaxed in r²SCAN (our DFT code) with the channel's inner planes held. The barriers use this stack's line-up, HSE06 edges for the channel, and dielectric-dependent PBE0 edges for the vibrating glass. The channel is two mirrored halves, whose backs are capped with hydrogen and face each other across a gap.", "check_against_measurements": {"summary": "Barriers for holes were compared with 18 photoemission values from three groups, mostly of simple oxides on GaN. A change of insulator within one group's values was 0.63 eV off, against 1.03 eV for predicting no change, but among the metal oxides alone it was hardly better than predicting no change. Barriers for electrons failed the same check (1.6 eV off, no better than no change), and oxynitrides, the interface's own dipole and the other properties are unchecked.", "properties": {"barrier for holes": {"bar": "missed, with an error in a change of 0.63 eV, where 0.5 was allowed and predicting no change gives 1.03", "least_change_taken_as_resolved": "0.65 eV"}}, "failed": {"barrier for electrons": "an error in a change of 1.63 eV, against a bar of 0.50 and 1.60 for predicting no change"}}, "known_limit": "Against 12 measured cases on GaN and SiC, ten of this method's conduction edges were within about 0.8 eV, as often high as low. MgO's was about 3 eV too low, and that of an oxide of Al and Ti 1.5 eV too high. So a change in the barrier for electrons between insulators was no better than predicting none. Where our DFT code holds a lanthanide's 4f shell in the core, it uses pslibrary's PAW files with an added f projector. That projector was set by agreement with VASP, so a repeat in VASP isn't wholly independent.", "caveats": ["The learned potential treated Pr as La. DFT has Pr with its 4f shell in the core, so the edges leave out any 4f levels.", "By our own rule, a cell is partly crystallised if its cations' strongest Bragg peak is over half a perfect crystal's. Glassy ones have 0.15 to 0.4 of it, and some lie between.", "The hybrid's gaps of these glasses can miss those of real films by about 2 eV either way. Silica's is 9.9 eV against a measured 8.9 (Afanas'ev and Stesmans, 2000), and MgO's barriers on GaN are 2.3 eV for holes and 0.1 for electrons, against a measured 1.2 and 2.8 (Supardan and colleagues, 2019)."], "against_photoemission": "This very pair wasn't compared. In the check's Ga₂O₃ on GaN, the insulator's conduction edge over the channel's valence edge is 0.38 eV below one group's measured value, and the barrier for holes is within 0.1 eV of one group's measured value. Nitrogen moves the valence edge, and this design may miss by another amount.", "quench_ps": 13.8, "partly_crystallised": false, "strongest_bragg_peak_of_the_cations": 0.29, "barriers_ev": {"electrons": 1.076, "holes": -0.425}, "r2scan_gap_at_one_k_point_ev": 1.448, "largest_force_left_ev_angstrom": 0.099, "structure_from_learned_potential": {"lattice_angstrom": [[9.567, 5.524, 0.0], [-9.567, 5.524, 0.0], [0.0, 0.0, 47.953]], "sites_fractional": [["Ga", 0.996, 0.4967, 0.585], ["Ga", 0.1675, 0.834, 0.5835], ["Ga", 0.9969, 0.0017, 0.576], ["Ga", 0.1652, 0.3384, 0.5872], ["Ga", 0.3321, 0.6662, 0.5861], ["Ga", 0.324, 0.1626, 0.5851], ["Ga", 0.4968, 0.4993, 0.5853], ["Ga", 0.664, 0.8321, 0.5839], ["Ga", 0.4978, 0.0033, 0.5867], ["Ga", 0.6646, 0.3327, 0.5856], ["Ga", 0.8352, 0.6669, 0.5859], ["Ga", 0.8315, 0.1685, 0.5849], ["N", 0.1641, 0.6643, 0.5716], ["N", 0.3322, 0.0019, 0.5716], ["N", 0.1637, 0.171, 0.5713], ["N", 0.3313, 0.4999, 0.5721], ["N", 0.4976, 0.8352, 0.5727], ["N", 0.4944, 0.3297, 0.5731], ["N", 0.667, 0.6658, 0.5717], ["N", 0.8292, 0.0003, 0.5708], ["N", 0.6648, 0.1672, 0.5718], ["N", 0.8309, 0.4997, 0.5717], ["N", 0.9989, 0.8344, 0.5712], ["N", 0.9991, 0.3329, 0.5716], ["Ga", 0.1665, 0.6654, 0.5309], ["Ga", 0.3341, 0.0005, 0.5309], ["Ga", 0.169, 0.1701, 0.5299], ["Ga", 0.3331, 0.5003, 0.5313], ["Ga", 0.4987, 0.8335, 0.5314], ["Ga", 0.5, 0.3333, 0.5315], ["Ga", 0.6668, 0.6661, 0.531], ["Ga", 0.8305, 0.0003, 0.5295], ["Ga", 0.6661, 0.1668, 0.5312], ["Ga", 0.8331, 0.4996, 0.531], ["Ga", 0.9996, 0.8309, 0.5298], ["Ga", 0.0004, 0.3336, 0.5311], ["N", 0.0, 0.5, 0.5176], ["N", 0.1667, 0.8333, 0.5176], ["N", 0.0, 0.0, 0.5176], ["N", 0.1667, 0.3333, 0.5176], ["N", 0.3333, 0.6667, 0.5176], ["N", 0.3333, 0.1667, 0.5176], ["N", 0.5, 0.5, 0.5176], ["N", 0.6667, 0.8333, 0.5176], ["N", 0.5, 0.0, 0.5176], ["N", 0.6667, 0.3333, 0.5176], ["N", 0.8333, 0.6667, 0.5176], ["N", 0.8333, 0.1667, 0.5176], ["Ga", 0.0, 0.5, 0.4768], ["Ga", 0.1667, 0.8333, 0.4768], ["Ga", 0.0, 0.0, 0.4768], ["Ga", 0.1667, 0.3333, 0.4768], ["Ga", 0.3333, 0.6667, 0.4768], ["Ga", 0.3333, 0.1667, 0.4768], ["Ga", 0.5, 0.5, 0.4768], ["Ga", 0.6667, 0.8333, 0.4768], ["Ga", 0.5, 0.0, 0.4768], ["Ga", 0.6667, 0.3333, 0.4768], ["Ga", 0.8333, 0.6667, 0.4768], ["Ga", 0.8333, 0.1667, 0.4768], ["N", 0.1667, 0.6667, 0.4634], ["N", 0.3333, 1.0, 0.4634], ["N", 0.1667, 0.1667, 0.4634], ["N", 0.3333, 0.5, 0.4634], ["N", 0.5, 0.8333, 0.4634], ["N", 0.5, 0.3333, 0.4634], ["N", 0.6667, 0.6667, 0.4634], ["N", 0.8333, 1.0, 0.4634], ["N", 0.6667, 0.1667, 0.4634], ["N", 0.8333, 0.5, 0.4634], ["N", 0.0, 0.8333, 0.4634], ["N", 1.0, 0.3333, 0.4634], ["Ga", 0.1667, 0.6667, 0.4226], ["Ga", 0.3333, 1.0, 0.4226], ["Ga", 0.1667, 0.1667, 0.4226], ["Ga", 0.3333, 0.5, 0.4226], ["Ga", 0.5, 0.8333, 0.4226], ["Ga", 0.5, 0.3333, 0.4226], ["Ga", 0.6667, 0.6667, 0.4226], ["Ga", 0.8333, 1.0, 0.4226], ["Ga", 0.6667, 0.1667, 0.4226], ["Ga", 0.8333, 0.5, 0.4226], ["Ga", 0.0, 0.8333, 0.4226], ["Ga", 1.0, 0.3333, 0.4226], ["N", 0.0, 0.5, 0.4093], ["N", 0.1667, 0.8333, 0.4093], ["N", 0.0, 0.0, 0.4093], ["N", 0.1667, 0.3333, 0.4093], ["N", 0.3333, 0.6667, 0.4093], ["N", 0.3333, 0.1667, 0.4093], ["N", 0.5, 0.5, 0.4093], ["N", 0.6667, 0.8333, 0.4093], ["N", 0.5, 0.0, 0.4093], ["N", 0.6667, 0.3333, 0.4093], ["N", 0.8333, 0.6667, 0.4093], ["N", 0.8333, 0.1667, 0.4093], ["Ga", 0.0, 0.5, 0.3685], ["Ga", 0.1667, 0.8333, 0.3685], ["Ga", 0.0, 0.0, 0.3685], ["Ga", 0.1667, 0.3333, 0.3685], ["Ga", 0.3333, 0.6667, 0.3685], ["Ga", 0.3333, 0.1667, 0.3685], ["Ga", 0.5, 0.5, 0.3685], ["Ga", 0.6667, 0.8333, 0.3685], ["Ga", 0.5, 0.0, 0.3685], ["Ga", 0.6667, 0.3333, 0.3685], ["Ga", 0.8333, 0.6667, 0.3685], ["Ga", 0.8333, 0.1667, 0.3685], ["N", 0.1667, 0.6667, 0.3551], ["N", 0.3333, 1.0, 0.3551], ["N", 0.1667, 0.1667, 0.3551], ["N", 0.3333, 0.5, 0.3551], ["N", 0.5, 0.8333, 0.3551], ["N", 0.5, 0.3333, 0.3551], ["N", 0.6667, 0.6667, 0.3551], ["N", 0.8333, 1.0, 0.3551], ["N", 0.6667, 0.1667, 0.3551], ["N", 0.8333, 0.5, 0.3551], ["N", 0.0, 0.8333, 0.3551], ["N", 1.0, 0.3333, 0.3551], ["H", 0.3333, 1.0, 0.3338], ["H", 0.1667, 0.1667, 0.3338], ["H", 0.3333, 0.5, 0.3338], ["H", 0.5, 0.8333, 0.3338], ["H", 0.6667, 0.6667, 0.3338], ["H", 0.6667, 0.1667, 0.3338], ["H", 0.8333, 0.5, 0.3338], ["H", 0.0, 0.8333, 0.3338], ["H", 1.0, 0.3333, 0.3338], ["Ga", 0.9985, 0.4984, 0.0077], ["Ga", 0.1706, 0.838, 0.0004], ["Ga", 0.0032, 0.0018, 0.9987], ["Ga", 0.1685, 0.3291, 0.9996], ["Ga", 0.3359, 0.6668, 0.9984], ["Ga", 0.3402, 0.1714, 0.0018], ["Ga", 0.4992, 0.5015, 1.0], ["Ga", 0.6702, 0.8322, 0.997], ["Ga", 0.5018, 0.0003, 0.9979], ["Ga", 0.6677, 0.3316, 0.0034], ["Ga", 0.837, 0.6693, 0.9992], ["Ga", 0.8323, 0.1627, 0.0014], ["N", 0.1681, 0.6669, 0.0122], ["N", 0.3376, 0.9995, 0.0137], ["N", 0.168, 0.1665, 0.0142], ["N", 0.3311, 0.5002, 0.0129], ["N", 0.5004, 0.8325, 0.0118], ["N", 0.5055, 0.3403, 0.0148], ["N", 0.6686, 0.6668, 0.0126], ["N", 0.8352, 0.9979, 0.0134], ["N", 0.6656, 0.1622, 0.0142], ["N", 0.8348, 0.5023, 0.0148], ["N", 0.0036, 0.8351, 0.0129], ["N", 0.0018, 0.332, 0.013], ["Ga", 0.1694, 0.669, 0.0547], ["Ga", 0.3349, 0.0003, 0.0542], ["Ga", 0.1662, 0.1659, 0.0543], ["Ga", 0.3333, 0.5001, 0.0539], ["Ga", 0.5012, 0.834, 0.0531], ["Ga", 0.5001, 0.3346, 0.0549], ["Ga", 0.6669, 0.6673, 0.0535], ["Ga", 0.8334, 0.9983, 0.0538], ["Ga", 0.6657, 0.1647, 0.0546], ["Ga", 0.832, 0.5011, 0.0556], ["Ga", 0.0003, 0.8341, 0.0538], ["Ga", 0.0004, 0.331, 0.055], ["N", 0.0, 0.5, 0.0675], ["N", 0.1667, 0.8333, 0.0675], ["N", 0.0, 0.0, 0.0675], ["N", 0.1667, 0.3333, 0.0675], ["N", 0.3333, 0.6667, 0.0675], ["N", 0.3333, 0.1667, 0.0675], ["N", 0.5, 0.5, 0.0675], ["N", 0.6667, 0.8333, 0.0675], ["N", 0.5, 0.0, 0.0675], ["N", 0.6667, 0.3333, 0.0675], ["N", 0.8333, 0.6667, 0.0675], ["N", 0.8333, 0.1667, 0.0675], ["Ga", 0.0, 0.5, 0.1083], ["Ga", 0.1667, 0.8333, 0.1083], ["Ga", 0.0, 0.0, 0.1083], ["Ga", 0.1667, 0.3333, 0.1083], ["Ga", 0.3333, 0.6667, 0.1083], ["Ga", 0.3333, 0.1667, 0.1083], ["Ga", 0.5, 0.5, 0.1083], ["Ga", 0.6667, 0.8333, 0.1083], ["Ga", 0.5, 0.0, 0.1083], ["Ga", 0.6667, 0.3333, 0.1083], ["Ga", 0.8333, 0.6667, 0.1083], ["Ga", 0.8333, 0.1667, 0.1083], ["N", 0.1667, 0.6667, 0.1217], ["N", 0.3333, 1.0, 0.1217], ["N", 0.1667, 0.1667, 0.1217], ["N", 0.3333, 0.5, 0.1217], ["N", 0.5, 0.8333, 0.1217], ["N", 0.5, 0.3333, 0.1217], ["N", 0.6667, 0.6667, 0.1217], ["N", 0.8333, 1.0, 0.1217], ["N", 0.6667, 0.1667, 0.1217], ["N", 0.8333, 0.5, 0.1217], ["N", 0.0, 0.8333, 0.1217], ["N", 1.0, 0.3333, 0.1217], ["Ga", 0.1667, 0.6667, 0.1625], ["Ga", 0.3333, 1.0, 0.1625], ["Ga", 0.1667, 0.1667, 0.1625], ["Ga", 0.3333, 0.5, 0.1625], ["Ga", 0.5, 0.8333, 0.1625], ["Ga", 0.5, 0.3333, 0.1625], ["Ga", 0.6667, 0.6667, 0.1625], ["Ga", 0.8333, 1.0, 0.1625], ["Ga", 0.6667, 0.1667, 0.1625], ["Ga", 0.8333, 0.5, 0.1625], ["Ga", 0.0, 0.8333, 0.1625], ["Ga", 1.0, 0.3333, 0.1625], ["N", 0.0, 0.5, 0.1758], ["N", 0.1667, 0.8333, 0.1758], ["N", 0.0, 0.0, 0.1758], ["N", 0.1667, 0.3333, 0.1758], ["N", 0.3333, 0.6667, 0.1758], ["N", 0.3333, 0.1667, 0.1758], ["N", 0.5, 0.5, 0.1758], ["N", 0.6667, 0.8333, 0.1758], ["N", 0.5, 0.0, 0.1758], ["N", 0.6667, 0.3333, 0.1758], ["N", 0.8333, 0.6667, 0.1758], ["N", 0.8333, 0.1667, 0.1758], ["Ga", 0.0, 0.5, 0.2166], ["Ga", 0.1667, 0.8333, 0.2166], ["Ga", 0.0, 0.0, 0.2166], ["Ga", 0.1667, 0.3333, 0.2166], ["Ga", 0.3333, 0.6667, 0.2166], ["Ga", 0.3333, 0.1667, 0.2166], ["Ga", 0.5, 0.5, 0.2166], ["Ga", 0.6667, 0.8333, 0.2166], ["Ga", 0.5, 0.0, 0.2166], ["Ga", 0.6667, 0.3333, 0.2166], ["Ga", 0.8333, 0.6667, 0.2166], ["Ga", 0.8333, 0.1667, 0.2166], ["N", 0.1667, 0.6667, 0.23], ["N", 0.3333, 1.0, 0.23], ["N", 0.1667, 0.1667, 0.23], ["N", 0.3333, 0.5, 0.23], ["N", 0.5, 0.8333, 0.23], ["N", 0.5, 0.3333, 0.23], ["N", 0.6667, 0.6667, 0.23], ["N", 0.8333, 1.0, 0.23], ["N", 0.6667, 0.1667, 0.23], ["N", 0.8333, 0.5, 0.23], ["N", 0.0, 0.8333, 0.23], ["N", 1.0, 0.3333, 0.23], ["H", 0.3333, 1.0, 0.2513], ["H", 0.1667, 0.1667, 0.2513], ["H", 0.3333, 0.5, 0.2513], ["H", 0.5, 0.8333, 0.2513], ["H", 0.6667, 0.6667, 0.2513], ["H", 0.6667, 0.1667, 0.2513], ["H", 0.8333, 0.5, 0.2513], ["H", 0.0, 0.8333, 0.2513], ["H", 1.0, 0.3333, 0.2513], ["O", 0.8395, 0.1643, 0.623], ["Pr", 0.2771, 0.5472, 0.849], ["O", 0.2648, 0.9369, 0.7739], ["Ga", 0.9559, 0.1222, 0.6925], ["N", 0.9759, 0.6279, 0.7874], ["N", 0.2327, 0.05, 0.9148], ["Pr", 0.375, 0.5422, 0.6635], ["Ga", 0.6877, 0.1851, 0.947], ["N", 0.9478, 0.2821, 0.679], ["Ga", 0.8235, 0.3226, 0.6977], ["Pr", 0.4662, 0.4411, 0.7434], ["N", 0.3334, 0.6631, 0.9563], ["Ga", 0.8414, 0.0092, 0.9465], ["Ga", 0.6515, 0.5117, 0.6884], ["N", 0.8259, 0.7752, 0.82], ["Pr", 0.3897, 0.9528, 0.8264], ["O", 0.8513, 0.6611, 0.9616], ["Ga", 0.3491, 0.033, 0.945], ["Pr", 0.5977, 0.7297, 0.7979], ["Ga", 0.4927, 0.0795, 0.7161], ["N", 0.9906, 0.4908, 0.6259], ["O", 0.4972, 0.5796, 0.8652], ["O", 0.4005, 0.5375, 0.7085], ["Ga", 0.9629, 0.4511, 0.7743], ["O", 0.2657, 0.6923, 0.8151], ["Ga", 0.9296, 0.2492, 0.8215], ["O", 0.295, 0.2574, 0.8649], ["N", 0.5062, 0.1662, 0.8029], ["O", 0.5049, 0.5192, 0.6236], ["Pr", 0.6912, 0.7752, 0.8846], ["O", 0.1335, 0.7059, 0.6711], ["Pr", 0.5045, 0.3606, 0.8254], ["O", 0.1954, 0.8414, 0.9606], ["Ga", 0.831, 0.4989, 0.6384], ["O", 0.5208, 0.9555, 0.7359], ["O", 0.7319, 0.8984, 0.7587], ["O", 0.515, 0.8949, 0.7949], ["O", 0.8066, 0.4822, 0.6789], ["O", 0.0495, 0.5482, 0.8535], ["O", 0.7844, 0.9626, 0.6876], ["O", 0.6286, 0.5216, 0.7875], ["O", 0.4771, 0.6559, 0.7579], ["O", 0.6961, 0.3329, 0.966], ["O", 0.8289, 0.1617, 0.9627], ["O", 0.8423, 0.0381, 0.9085], ["Pr", 0.9468, 0.6432, 0.7253], ["Pr", 0.8441, 0.4655, 0.8788], ["Ga", 0.9882, 0.8562, 0.8429], ["N", 0.8761, 0.0801, 0.8011], ["Pr", 0.6484, 0.4709, 0.9376], ["N", 0.0075, 0.0123, 0.9588], ["Pr", 0.3186, 0.7322, 0.7639], ["O", 0.4846, 0.5098, 0.961], ["Ga", 0.1696, 0.196, 0.6431], ["O", 0.4825, 0.3597, 0.6818], ["N", 0.6769, 0.8447, 0.9578], ["O", 0.7469, 0.4869, 0.838], ["O", 0.3841, 0.5021, 0.8122], ["O", 0.2779, 0.1387, 0.6237], ["O", 0.3153, 0.6607, 0.6247], ["O", 0.7376, 0.2647, 0.9122], ["Ga", 0.0832, 0.8479, 0.7874], ["Ga", 0.3225, 0.4881, 0.9444], ["O", 0.3393, 0.9949, 0.6912], ["O", 0.804, 0.6454, 0.901], ["Ga", 0.3725, 0.1407, 0.7764], ["O", 0.6574, 0.8985, 0.8476], ["N", 0.9017, 0.3859, 0.7349], ["O", 0.6372, 0.1792, 0.6905], ["O", 0.0074, 0.9143, 0.7623], ["Ga", 0.1914, 0.6864, 0.942], ["Pr", 0.1714, 0.0508, 0.7236], ["Pr", 0.9957, 0.8136, 0.9276], ["O", 0.0587, 0.6347, 0.9174], ["Pr", 0.6562, 0.0668, 0.883], ["N", 0.1576, 0.3383, 0.6273], ["N", 0.5081, 0.0094, 0.955], ["O", 0.5302, 0.8386, 0.9045], ["Pr", 0.034, 0.8588, 0.657], ["N", 0.1028, 0.098, 0.6752], ["O", 0.1802, 0.3238, 0.9603], ["Ga", 0.0381, 0.3238, 0.7389], ["N", 0.1306, 0.8484, 0.8268], ["O", 0.7014, 0.5792, 0.724], ["Pr", 0.052, 0.1865, 0.8807], ["O", 0.2847, 0.4385, 0.9072], ["N", 0.5339, 0.3484, 0.8963], ["Ga", 0.9859, 0.3237, 0.6407], ["N", 0.3564, 0.184, 0.9637], ["Ga", 0.1576, 0.6632, 0.6352], ["Ga", 0.2218, 0.3612, 0.7931], ["Pr", 0.6685, 0.0951, 0.7747], ["O", 0.0107, 0.8407, 0.7034], ["O", 0.8725, 0.2219, 0.8589], ["O", 0.4372, 0.1814, 0.7382], ["Pr", 0.6156, 0.7878, 0.717], ["O", 0.4517, 0.0707, 0.8692], ["O", 0.8453, 0.3214, 0.7994], ["Ga", 0.3769, 0.1637, 0.8887], ["N", 0.1345, 0.44, 0.7694], ["O", 0.1197, 0.3288, 0.8285], ["Pr", 0.6583, 0.9904, 0.6525], ["O", 0.6716, 0.3446, 0.6247], ["N", 0.0059, 0.1446, 0.7327], ["N", 0.8396, 0.6684, 0.6263], ["Ga", 0.4202, 0.4203, 0.8869], ["O", 0.1946, 0.734, 0.7261], ["O", 0.6798, 0.8317, 0.6223], ["N", 0.946, 0.9668, 0.8636], ["O", 0.4464, 0.7934, 0.6813], ["O", 0.1593, 0.821, 0.6213], ["N", 0.2892, 0.2547, 0.7751], ["Ga", 0.2921, 0.8032, 0.693], ["Ga", 0.19, 0.1527, 0.9476], ["Ga", 0.6753, 0.6703, 0.6343], ["O", 0.5063, 0.03, 0.6246], ["Ga", 0.5184, 0.8397, 0.9428], ["O", 0.6425, 0.6605, 0.6721], ["Ga", 0.085, 0.6562, 0.8228], ["Ga", 0.9175, 0.0207, 0.7655], ["Pr", 0.4745, 0.1899, 0.6529], ["Ga", 0.7989, 0.5992, 0.8058], ["Ga", 0.832, 0.9559, 0.8308]]}, "structure_after_r2scan": {"lattice_angstrom": [[9.567, 5.524, 0.0], [-9.567, 5.524, 0.0], [0.0, 0.0, 47.953]], "sites_fractional": [["Ga", 0.9942, 0.4948, 0.5854], ["Ga", 0.1678, 0.8332, 0.5838], ["Ga", 0.9966, 0.0007, 0.577], ["Ga", 0.165, 0.3375, 0.5881], ["Ga", 0.3312, 0.6645, 0.5863], ["Ga", 0.3243, 0.1623, 0.5857], ["Ga", 0.4972, 0.5, 0.5853], ["Ga", 0.6639, 0.8314, 0.5843], ["Ga", 0.4979, 0.0023, 0.5869], ["Ga", 0.6632, 0.3314, 0.5862], ["Ga", 0.8344, 0.6658, 0.5866], ["Ga", 0.8305, 0.1671, 0.5855], ["N", 0.1633, 0.6629, 0.5716], ["N", 0.332, 0.0015, 0.5716], ["N", 0.1635, 0.1701, 0.5716], ["N", 0.3306, 0.4987, 0.572], ["N", 0.4972, 0.8337, 0.5727], ["N", 0.4941, 0.3297, 0.573], ["N", 0.6678, 0.6661, 0.5716], ["N", 0.829, 0.9996, 0.5709], ["N", 0.6649, 0.1671, 0.5718], ["N", 0.8299, 0.4988, 0.5718], ["N", 0.9986, 0.8334, 0.5714], ["N", 0.9988, 0.3317, 0.5719], ["Ga", 0.1664, 0.6652, 0.5312], ["Ga", 0.3342, 0.0007, 0.5312], ["Ga", 0.1689, 0.1701, 0.5304], ["Ga", 0.3328, 0.5, 0.5316], ["Ga", 0.4987, 0.8334, 0.5317], ["Ga", 0.4999, 0.3332, 0.5318], ["Ga", 0.667, 0.6662, 0.5313], ["Ga", 0.8307, 0.0003, 0.53], ["Ga", 0.6662, 0.167, 0.5315], ["Ga", 0.8329, 0.4995, 0.5314], ["Ga", 0.9995, 0.8309, 0.5302], ["Ga", 0.0005, 0.3335, 0.5315], ["N", 0.0, 0.5, 0.5176], ["N", 0.1667, 0.8333, 0.5176], ["N", 0.0, 0.0, 0.5176], ["N", 0.1667, 0.3333, 0.5176], ["N", 0.3333, 0.6667, 0.5176], ["N", 0.3333, 0.1667, 0.5176], ["N", 0.5, 0.5, 0.5176], ["N", 0.6667, 0.8333, 0.5176], ["N", 0.5, 0.0, 0.5176], ["N", 0.6667, 0.3333, 0.5176], ["N", 0.8333, 0.6667, 0.5176], ["N", 0.8333, 0.1667, 0.5176], ["Ga", 0.0, 0.5, 0.4768], ["Ga", 0.1667, 0.8333, 0.4768], ["Ga", 0.0, 0.0, 0.4768], ["Ga", 0.1667, 0.3333, 0.4768], ["Ga", 0.3333, 0.6667, 0.4768], ["Ga", 0.3333, 0.1667, 0.4768], ["Ga", 0.5, 0.5, 0.4768], ["Ga", 0.6667, 0.8333, 0.4768], ["Ga", 0.5, 0.0, 0.4768], ["Ga", 0.6667, 0.3333, 0.4768], ["Ga", 0.8333, 0.6667, 0.4768], ["Ga", 0.8333, 0.1667, 0.4768], ["N", 0.1667, 0.6667, 0.4634], ["N", 0.3333, 1.0, 0.4634], ["N", 0.1667, 0.1667, 0.4634], ["N", 0.3333, 0.5, 0.4634], ["N", 0.5, 0.8333, 0.4634], ["N", 0.5, 0.3333, 0.4634], ["N", 0.6667, 0.6667, 0.4634], ["N", 0.8333, 1.0, 0.4634], ["N", 0.6667, 0.1667, 0.4634], ["N", 0.8333, 0.5, 0.4634], ["N", 0.0, 0.8333, 0.4634], ["N", 1.0, 0.3333, 0.4634], ["Ga", 0.1667, 0.6667, 0.4226], ["Ga", 0.3333, 1.0, 0.4226], ["Ga", 0.1667, 0.1667, 0.4226], ["Ga", 0.3333, 0.5, 0.4226], ["Ga", 0.5, 0.8333, 0.4226], ["Ga", 0.5, 0.3333, 0.4226], ["Ga", 0.6667, 0.6667, 0.4226], ["Ga", 0.8333, 1.0, 0.4226], ["Ga", 0.6667, 0.1667, 0.4226], ["Ga", 0.8333, 0.5, 0.4226], ["Ga", 0.0, 0.8333, 0.4226], ["Ga", 1.0, 0.3333, 0.4226], ["N", 0.0, 0.5, 0.4093], ["N", 0.1667, 0.8333, 0.4093], ["N", 0.0, 0.0, 0.4093], ["N", 0.1667, 0.3333, 0.4093], ["N", 0.3333, 0.6667, 0.4093], ["N", 0.3333, 0.1667, 0.4093], ["N", 0.5, 0.5, 0.4093], ["N", 0.6667, 0.8333, 0.4093], ["N", 0.5, 0.0, 0.4093], ["N", 0.6667, 0.3333, 0.4093], ["N", 0.8333, 0.6667, 0.4093], ["N", 0.8333, 0.1667, 0.4093], ["Ga", 0.0, 0.5, 0.3685], ["Ga", 0.1667, 0.8333, 0.3685], ["Ga", 0.0, 0.0, 0.3685], ["Ga", 0.1667, 0.3333, 0.3685], ["Ga", 0.3333, 0.6667, 0.3685], ["Ga", 0.3333, 0.1667, 0.3685], ["Ga", 0.5, 0.5, 0.3685], ["Ga", 0.6667, 0.8333, 0.3685], ["Ga", 0.5, 0.0, 0.3685], ["Ga", 0.6667, 0.3333, 0.3685], ["Ga", 0.8333, 0.6667, 0.3685], ["Ga", 0.8333, 0.1667, 0.3685], ["N", 0.1667, 0.6667, 0.3551], ["N", 0.3333, 1.0, 0.3551], ["N", 0.1667, 0.1667, 0.3551], ["N", 0.3333, 0.5, 0.3551], ["N", 0.5, 0.8333, 0.3551], ["N", 0.5, 0.3333, 0.3551], ["N", 0.6667, 0.6667, 0.3551], ["N", 0.8333, 1.0, 0.3551], ["N", 0.6667, 0.1667, 0.3551], ["N", 0.8333, 0.5, 0.3551], ["N", 0.0, 0.8333, 0.3551], ["N", 1.0, 0.3333, 0.3551], ["H", 0.3333, 1.0, 0.3338], ["H", 0.1667, 0.1667, 0.3338], ["H", 0.3333, 0.5, 0.3338], ["H", 0.5, 0.8333, 0.3338], ["H", 0.6667, 0.6667, 0.3338], ["H", 0.6667, 0.1667, 0.3338], ["H", 0.8333, 0.5, 0.3338], ["H", 0.0, 0.8333, 0.3338], ["H", 1.0, 0.3333, 0.3338], ["Ga", 0.9984, 0.4985, 0.0071], ["Ga", 0.1705, 0.8382, 0.0001], ["Ga", 0.003, 0.0014, 0.9981], ["Ga", 0.1688, 0.3288, 0.9993], ["Ga", 0.3364, 0.6664, 0.998], ["Ga", 0.3401, 0.1717, 0.0011], ["Ga", 0.4994, 0.5021, 0.9994], ["Ga", 0.6707, 0.833, 0.997], ["Ga", 0.5016, 0.0002, 0.9973], ["Ga", 0.668, 0.3316, 0.0029], ["Ga", 0.8371, 0.6691, 0.9987], ["Ga", 0.8324, 0.1628, 0.0007], ["N", 0.1688, 0.6672, 0.0122], ["N", 0.338, 1.0, 0.0135], ["N", 0.168, 0.1662, 0.014], ["N", 0.3317, 0.5002, 0.0128], ["N", 0.5004, 0.8328, 0.0118], ["N", 0.5059, 0.3408, 0.0145], ["N", 0.6688, 0.6669, 0.0125], ["N", 0.836, 0.9989, 0.0134], ["N", 0.666, 0.1624, 0.014], ["N", 0.8348, 0.502, 0.0147], ["N", 0.0036, 0.8349, 0.0129], ["N", 0.002, 0.3321, 0.0129], ["Ga", 0.1694, 0.669, 0.0544], ["Ga", 0.335, 0.0005, 0.0539], ["Ga", 0.1662, 0.1658, 0.054], ["Ga", 0.3334, 0.5002, 0.0537], ["Ga", 0.501, 0.8342, 0.0529], ["Ga", 0.5002, 0.3348, 0.0545], ["Ga", 0.6669, 0.6671, 0.0532], ["Ga", 0.8336, 0.9986, 0.0536], ["Ga", 0.6656, 0.1647, 0.0543], ["Ga", 0.8319, 0.5011, 0.0552], ["Ga", 0.0003, 0.8342, 0.0535], ["Ga", 0.0005, 0.331, 0.0546], ["N", 0.0, 0.5, 0.0675], ["N", 0.1667, 0.8333, 0.0675], ["N", 0.0, 0.0, 0.0675], ["N", 0.1667, 0.3333, 0.0675], ["N", 0.3333, 0.6667, 0.0675], ["N", 0.3333, 0.1667, 0.0675], ["N", 0.5, 0.5, 0.0675], ["N", 0.6667, 0.8333, 0.0675], ["N", 0.5, 0.0, 0.0675], ["N", 0.6667, 0.3333, 0.0675], ["N", 0.8333, 0.6667, 0.0675], ["N", 0.8333, 0.1667, 0.0675], ["Ga", 0.0, 0.5, 0.1083], ["Ga", 0.1667, 0.8333, 0.1083], ["Ga", 0.0, 0.0, 0.1083], ["Ga", 0.1667, 0.3333, 0.1083], ["Ga", 0.3333, 0.6667, 0.1083], ["Ga", 0.3333, 0.1667, 0.1083], ["Ga", 0.5, 0.5, 0.1083], ["Ga", 0.6667, 0.8333, 0.1083], ["Ga", 0.5, 0.0, 0.1083], ["Ga", 0.6667, 0.3333, 0.1083], ["Ga", 0.8333, 0.6667, 0.1083], ["Ga", 0.8333, 0.1667, 0.1083], ["N", 0.1667, 0.6667, 0.1217], ["N", 0.3333, 1.0, 0.1217], ["N", 0.1667, 0.1667, 0.1217], ["N", 0.3333, 0.5, 0.1217], ["N", 0.5, 0.8333, 0.1217], ["N", 0.5, 0.3333, 0.1217], ["N", 0.6667, 0.6667, 0.1217], ["N", 0.8333, 1.0, 0.1217], ["N", 0.6667, 0.1667, 0.1217], ["N", 0.8333, 0.5, 0.1217], ["N", 0.0, 0.8333, 0.1217], ["N", 1.0, 0.3333, 0.1217], ["Ga", 0.1667, 0.6667, 0.1625], ["Ga", 0.3333, 1.0, 0.1625], ["Ga", 0.1667, 0.1667, 0.1625], ["Ga", 0.3333, 0.5, 0.1625], ["Ga", 0.5, 0.8333, 0.1625], ["Ga", 0.5, 0.3333, 0.1625], ["Ga", 0.6667, 0.6667, 0.1625], ["Ga", 0.8333, 1.0, 0.1625], ["Ga", 0.6667, 0.1667, 0.1625], ["Ga", 0.8333, 0.5, 0.1625], ["Ga", 0.0, 0.8333, 0.1625], ["Ga", 1.0, 0.3333, 0.1625], ["N", 0.0, 0.5, 0.1758], ["N", 0.1667, 0.8333, 0.1758], ["N", 0.0, 0.0, 0.1758], ["N", 0.1667, 0.3333, 0.1758], ["N", 0.3333, 0.6667, 0.1758], ["N", 0.3333, 0.1667, 0.1758], ["N", 0.5, 0.5, 0.1758], ["N", 0.6667, 0.8333, 0.1758], ["N", 0.5, 0.0, 0.1758], ["N", 0.6667, 0.3333, 0.1758], ["N", 0.8333, 0.6667, 0.1758], ["N", 0.8333, 0.1667, 0.1758], ["Ga", 0.0, 0.5, 0.2166], ["Ga", 0.1667, 0.8333, 0.2166], ["Ga", 0.0, 0.0, 0.2166], ["Ga", 0.1667, 0.3333, 0.2166], ["Ga", 0.3333, 0.6667, 0.2166], ["Ga", 0.3333, 0.1667, 0.2166], ["Ga", 0.5, 0.5, 0.2166], ["Ga", 0.6667, 0.8333, 0.2166], ["Ga", 0.5, 0.0, 0.2166], ["Ga", 0.6667, 0.3333, 0.2166], ["Ga", 0.8333, 0.6667, 0.2166], ["Ga", 0.8333, 0.1667, 0.2166], ["N", 0.1667, 0.6667, 0.23], ["N", 0.3333, 1.0, 0.23], ["N", 0.1667, 0.1667, 0.23], ["N", 0.3333, 0.5, 0.23], ["N", 0.5, 0.8333, 0.23], ["N", 0.5, 0.3333, 0.23], ["N", 0.6667, 0.6667, 0.23], ["N", 0.8333, 1.0, 0.23], ["N", 0.6667, 0.1667, 0.23], ["N", 0.8333, 0.5, 0.23], ["N", 0.0, 0.8333, 0.23], ["N", 1.0, 0.3333, 0.23], ["H", 0.3333, 1.0, 0.2513], ["H", 0.1667, 0.1667, 0.2513], ["H", 0.3333, 0.5, 0.2513], ["H", 0.5, 0.8333, 0.2513], ["H", 0.6667, 0.6667, 0.2513], ["H", 0.6667, 0.1667, 0.2513], ["H", 0.8333, 0.5, 0.2513], ["H", 0.0, 0.8333, 0.2513], ["H", 1.0, 0.3333, 0.2513], ["O", 0.8354, 0.159, 0.6234], ["Pr", 0.2628, 0.543, 0.8497], ["O", 0.2496, 0.9274, 0.772], ["Ga", 0.9456, 0.1147, 0.6932], ["N", 0.9603, 0.6198, 0.7867], ["N", 0.2301, 0.0451, 0.9146], ["Pr", 0.3754, 0.5362, 0.6629], ["Ga", 0.6856, 0.1838, 0.9464], ["N", 0.9397, 0.276, 0.6793], ["Ga", 0.8139, 0.3159, 0.6979], ["Pr", 0.4597, 0.4386, 0.7458], ["N", 0.333, 0.6611, 0.9563], ["Ga", 0.8407, 0.0078, 0.9459], ["Ga", 0.6379, 0.5032, 0.6884], ["N", 0.8112, 0.7662, 0.8205], ["Pr", 0.3761, 0.9471, 0.8262], ["O", 0.851, 0.6575, 0.9614], ["Ga", 0.3473, 0.0314, 0.9446], ["Pr", 0.5833, 0.7229, 0.7993], ["Ga", 0.4788, 0.0715, 0.7161], ["N", 0.986, 0.4863, 0.6259], ["O", 0.4854, 0.579, 0.8658], ["O", 0.3979, 0.5318, 0.7088], ["Ga", 0.947, 0.4409, 0.7745], ["O", 0.2492, 0.6845, 0.8156], ["Ga", 0.9184, 0.2436, 0.8214], ["O", 0.293, 0.2521, 0.8641], ["N", 0.4944, 0.1564, 0.8015], ["O", 0.5078, 0.5273, 0.623], ["Pr", 0.6861, 0.7705, 0.8833], ["O", 0.1286, 0.6977, 0.6708], ["Pr", 0.4833, 0.3487, 0.8234], ["O", 0.1938, 0.8408, 0.9606], ["Ga", 0.8268, 0.4951, 0.6393], ["O", 0.5076, 0.948, 0.7358], ["O", 0.717, 0.8929, 0.7592], ["O", 0.4972, 0.8817, 0.7961], ["O", 0.796, 0.475, 0.6791], ["O", 0.0319, 0.5412, 0.8536], ["O", 0.7711, 0.958, 0.6898], ["O", 0.615, 0.5175, 0.7871], ["O", 0.4623, 0.6471, 0.7585], ["O", 0.6951, 0.3322, 0.9655], ["O", 0.8282, 0.1617, 0.9621], ["O", 0.839, 0.0343, 0.9081], ["Pr", 0.9323, 0.6317, 0.7275], ["Pr", 0.8223, 0.455, 0.8776], ["Ga", 0.9774, 0.8489, 0.8423], ["N", 0.868, 0.0766, 0.8006], ["Pr", 0.6445, 0.4685, 0.9374], ["N", 0.0059, 0.0087, 0.9583], ["Pr", 0.3022, 0.7178, 0.7655], ["O", 0.483, 0.5082, 0.9604], ["Ga", 0.1683, 0.1924, 0.6442], ["O", 0.4716, 0.3616, 0.6766], ["N", 0.6768, 0.845, 0.9581], ["O", 0.7255, 0.4728, 0.8369], ["O", 0.3713, 0.5015, 0.8129], ["O", 0.2802, 0.1399, 0.624], ["O", 0.3124, 0.6553, 0.6246], ["O", 0.7299, 0.2593, 0.9114], ["Ga", 0.0701, 0.8392, 0.7866], ["Ga", 0.3187, 0.4847, 0.9437], ["O", 0.3283, 0.9849, 0.6904], ["O", 0.7966, 0.6407, 0.9011], ["Ga", 0.3585, 0.1298, 0.7755], ["O", 0.6507, 0.8964, 0.8471], ["N", 0.8899, 0.377, 0.7349], ["O", 0.6256, 0.1718, 0.6904], ["O", 0.9924, 0.9048, 0.7617], ["Ga", 0.1943, 0.6891, 0.9418], ["Pr", 0.1562, 0.0377, 0.7236], ["Pr", 0.9928, 0.8085, 0.9268], ["O", 0.0654, 0.6426, 0.9167], ["Pr", 0.6521, 0.0606, 0.8825], ["N", 0.1562, 0.3352, 0.6281], ["N", 0.5069, 0.0082, 0.955], ["O", 0.5299, 0.836, 0.9046], ["Pr", 0.0354, 0.8522, 0.6577], ["N", 0.0903, 0.0861, 0.6749], ["O", 0.1794, 0.3222, 0.9604], ["Ga", 0.0294, 0.3194, 0.7392], ["N", 0.1195, 0.8424, 0.8255], ["O", 0.6873, 0.5588, 0.7244], ["Pr", 0.0457, 0.183, 0.8788], ["O", 0.2746, 0.4292, 0.9068], ["N", 0.5289, 0.3463, 0.8965], ["Ga", 0.9818, 0.3188, 0.6414], ["N", 0.355, 0.1833, 0.9631], ["Ga", 0.1552, 0.6582, 0.6353], ["Ga", 0.2105, 0.3576, 0.7941], ["Pr", 0.654, 0.0814, 0.7756], ["O", 0.0035, 0.827, 0.7036], ["O", 0.8617, 0.2167, 0.8587], ["O", 0.4142, 0.1719, 0.7365], ["Pr", 0.5931, 0.779, 0.7176], ["O", 0.4481, 0.0652, 0.8689], ["O", 0.8295, 0.3106, 0.7993], ["Ga", 0.3748, 0.1604, 0.8883], ["N", 0.1217, 0.4344, 0.7703], ["O", 0.1086, 0.322, 0.8301], ["Pr", 0.6523, 0.9824, 0.6534], ["O", 0.6662, 0.3423, 0.6248], ["N", 0.0005, 0.1407, 0.7329], ["N", 0.8394, 0.6677, 0.6269], ["Ga", 0.415, 0.4171, 0.8862], ["O", 0.1835, 0.7168, 0.7262], ["O", 0.6819, 0.8341, 0.6227], ["N", 0.9372, 0.9603, 0.8631], ["O", 0.4395, 0.7876, 0.6806], ["O", 0.1608, 0.8182, 0.6213], ["N", 0.2907, 0.2566, 0.7788], ["Ga", 0.2824, 0.7922, 0.6938], ["Ga", 0.1879, 0.1494, 0.9466], ["Ga", 0.6771, 0.6729, 0.6355], ["O", 0.5048, 0.0261, 0.6244], ["Ga", 0.5185, 0.8381, 0.9427], ["O", 0.6365, 0.6592, 0.6728], ["Ga", 0.069, 0.6479, 0.8228], ["Ga", 0.9041, 0.0134, 0.765], ["Pr", 0.4703, 0.1796, 0.6535], ["Ga", 0.7839, 0.591, 0.8059], ["Ga", 0.8247, 0.9515, 0.8302]]}, "definitions": "The barrier for holes is the channel's valence edge less the insulator's, and that for electrons is the insulator's conduction edge less the channel's. By our own rule, the glass's valence edge passes over one filled level for every 20 anions, which in oxides usually puts it 0.2 to 0.7 eV under the highest, and with nitrogen can put it further. Its conduction edge passes over up to as many empty levels that are spread over fewer than ten atoms.", "run_times": ["r²SCAN and HSE06 on the channel's crystal in our DFT code (4 atoms): 11 s on 16 vCPUs (Intel Xeon).", "melt, quench and vibrations of the glass with PET-MAD, 6 runs (115 atoms): 2,279 to 2,431 s each on 4 vCPUs (AMD EPYC).", "r²SCAN relaxation of the glass in our DFT code, 6 runs (115 atoms): 299 to 989 s each on 16 vCPUs (AMD EPYC, Intel Xeon).", "levels of the glass in our DFT code, once with HSE06 and twice with dielectric-dependent PBE0, 6 runs (115 atoms): 320 to 1,504 s each on 16 vCPUs (AMD EPYC, Intel Xeon).", "melt and quench of the insulator on the channel with PET-MAD, 10 runs (291 atoms): 969 to 2,216 s each on 16 vCPUs (AMD EPYC).", "r²SCAN relaxation of the stack in our DFT code, 10 runs (381 atoms): 494 to 2,334 s each on 16 vCPUs (AMD EPYC, Intel Xeon)."]}